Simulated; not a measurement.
{"formula": "CaZnF4", "space_group": "I4_1/a", "property": "surface energy and band edges", "of": {"face": "(0 0 1)", "termination": "2 F, with CaZn at 0.98 Å beneath it as cut"}, "method": {"name": "r²SCAN on a slab, with HSE06 for the band edges that are marked so", "program": "dft", "known_error": "In our tests on ten faces, ionisation energies were on average 0.4 eV off in HSE06 and 0.8 in r²SCAN, and up to 1.1 and 1.7 too low (MgO), and seven faces' affinities 0.3 and 0.4 eV off on average, and up to 0.9 and 1.2; the surface energy is untested."}, "notes": ["The band edges are the crystal's own, and leave out the face's states in the gap.", "The cut breaks 14.5 Ca–F (2.37 Å) bonds per nm², for the two new faces together.", "The slab is bare and stoichiometric. A learned potential (PET-OMat) chose its cut and starting positions, from which r²SCAN relaxed it, with its middle held. A reconstruction may have been missed.", "The remaining notes are on the crystal's structure and ground state.", "The gap of a halide in r²SCAN is typically 25 to 35% too narrow, by our tests."], "caution": "Some of these results are doubtful; see the notes after them.", "values": {"surface_energy_J_per_m2": 0.61, "ionisation_energy_eV": 9.0, "electron_affinity_eV": 2.95, "ionisation_energy_hse06_eV": 10.26, "electron_affinity_hse06_eV": 2.5, "gap_at_face_eV": 5.68, "filled_surface_states_above_valence_top_eV": 0.37, "tensile_surface_stress_averaged_over_directions_N_per_m": 0.6, "outer_atoms_move_out_from_slab_middle_A": {"F": -0.06}}, "structure": {"origin_choice": 2, "cell": {"a": 5.256, "c": 10.988}, "sites": [["Ca", "4a", 0, 0.25, 0.125], ["Zn", "4b", 0, 0.25, 0.625], ["F", "16f", 0.1795, 0.0095, 0.2857]], "relaxed_in": "r²SCAN", "starting_structure": "a measured one from the Crystallography Open Database", "slab": {"atoms": 36, "thickness_A": 16.5, "surface_cell": {"a": 5.26, "b": 5.26, "gamma": 90.0}}}, "ground_state": {"method": "r²SCAN", "program": "dft", "energy_above_hull_meV_per_atom": 13, "magnetic_order": "none"}, "notes_on_the_results": {"notes": ["The gap is wider than any in our tests, so the band edges may be off by more than in those.", "The remaining notes are on the crystal's structure and ground state.", "Learned potentials relaxed some other structures of this formula and put them higher, and DFT didn't calculate them, so one may still be lower."]}, "run_times": {"this_property": ["The learned potential PET-OMat, first guess at the structure, which DFT may not use (12 atoms): 9 s on 4 vCPUs (AMD EPYC).", "The learned potential PET-OMat, screening and relaxations of candidate slabs, 3 runs (at most 128 atoms): from 78 s (1 face) to 7.5 min (13 faces) on 16 vCPUs, summing to 10 min.", "r²SCAN relaxation in a fixed cell, 7 runs (cell with vacuum): from 12 s (24 atoms, 16 k-points, 5 steps) to 34 s (60 atoms, 12 k-points, 7 steps) on 16 vCPUs (AMD EPYC), summing to 2.7 min.", "r²SCAN single point, 7 runs: from 9 s (12 atoms, 80 k-points) to 29 s (48 atoms, 4 k-points, cell with vacuum) on 4 vCPUs (AMD EPYC), summing to 1.9 min.", "r²SCAN single point, 6 runs (cell with vacuum): from 8 s (36 atoms, 16 k-points) to 28 s (60 atoms, 16 k-points) on 16 vCPUs (AMD EPYC), summing to 1.8 min.", "r²SCAN single point with band energies, 3 runs (cell with vacuum): from 38 s (36 atoms, 16 k-points, bands at 38 k-points) to 80 s (72 atoms, 12 k-points, bands at 20 k-points) on 16 vCPUs (AMD EPYC), summing to 3.0 min.", "r²SCAN single point with band energies, 2 runs (12 atoms, bands at 1 k-point): 6 s (4×4×4 k-mesh) and 7 s (32 k-points) on 4 vCPUs (AMD EPYC).", "HSE06 single point (12 atoms, 32 k-points): 8 s on 16 vCPUs (AMD EPYC).", "HSE06 single point, 3 runs (cell with vacuum): from 1.7 min (24 atoms, 9 k-points) to 13 min (48 atoms, 4 k-points) on 16 vCPUs (AMD EPYC), summing to 20 min.", "Together these used 10 vCPU-hours.", "These runs were for 4 cuts of its faces together."]}}